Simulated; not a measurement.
{"property": "how strain changes a hop's barrier", "host": "WC-type TaN", "formula": "TaN", "defect": "Ag on a site of Ta paired with a vacancy of Ta", "symbol": "Ag_Ta–v_Ta", "method": "Plane-wave PAW DFT, in a supercell of 96 sites with 5×5×4 k-points, Methfessel–Paxton smearing of 0.2 eV and the defect's own symmetry, at 0 K and without vibrations, dispersion or spin–orbit coupling. The starts are the lowest form and the highest saddle of the lowest path for long-range travel that a search with elastic bands had found in r²SCAN, without strain and with an older build. That path keeps the vacancy within 4.2 Å of the guest. PBEsol relaxed the atoms to 0.005 eV/Å without strain, and to 0.01 at each strain of the series. The saddle, to twice those forces, came from a minimum-mode search on 2×2×2 k-points that tested its curvature and order once but not its ends, and was mostly followed by relaxations across that mode and our own Newton steps along it. r²SCAN and RPBE each moved the atoms again, without strain. Each method has its own lattice and elastic constants, and its cutoff's middle is 510 eV in PBEsol, 570 eV in r²SCAN and 510 eV in RPBE. Each relaxed cell was searched for lower electronic states of that symmetry. A strained one starts from the unstrained structure and magnetic order, so another form may come lower under strain. Dipoles come from the stress less the perfect supercell's, averaged over the defect's own symmetry.", "known_error": "This kind missed its check against measurements. The main methods missed five measured migration volumes, all small and four of them in metals, by 93% of their mean size on average, and one in its sign. PBEsol came within 15% on average of ten activation volumes of diffusion in Cu, Ag, Au and Al, but those are mostly the vacancy's formation. Five interstitials' anisotropies at rest in bcc metals came within 4% on average, though four were measured only as one range. No compound or saddle's anisotropy was checked. The k-mesh suits the barrier and the migration volume, in which its error mostly cancels, but is coarse for each state's own relaxation volume and dipole. ", "definitions": "Strain and stress are positive in tension. The conventional cell's a lies along x and its b in the plane of x and y, and tensors are listed as xx, yy, zz, yz, xz and xy. The elastic dipole is minus the formation energy's slope in the strain, with the atoms' chemical potentials fixed. The relaxation volume is that energy's slope in the pressure, where 1 Å³ is 6.24 meV/GPa. It's the crystal's change of volume at a fixed number of sites. An atom's listed neighbours are only its nearest, and may leave out bonds that are over about a tenth longer. So these volumes and the series leave out the new site that a vacancy's atom may take elsewhere, which its formation volume and enthalpy would include. The barrier is the saddle's energy over the lowest form's, which needn't lie beside it, and leaves out the defect's formation. The migration dipole is the saddle's less the mean over the lowest form's orientations, and a positive migration volume means that pressure raises the barrier. Under biaxial strain the crystal is a film on the named plane with a free face, and under uniaxial stress a bar along the named direction with free sides, both by linear elasticity. Slopes are for the printed orientation under each equivalent plane or direction. The series takes at each sign the one that lowers the energy most, as if the defect could turn, and does so for the form and the saddle separately, so it gives the easiest copy of this hop, which needn't be enough for long-range travel. The barrier's slopes hold only while a strain splits the lowest form's orientations by less than kT.", "notes": ["In this host the slopes under biaxial strain or uniaxial stress may depend on the k-mesh. In three of eight repeats on a finer k-mesh in non-cubic metals, a single defect's slope under biaxial strain or uniaxial stress moved by 12 to 17%, while its volume held.", "Without strain, one such path runs only within one plane, or any equivalent one, and the search found none as low that spreads further."], "host_crystal": {"space_group": "P-6m2", "a_b_c_Å": {"PBEsol": [2.924, 2.924, 2.871], "r²SCAN": [2.936, 2.936, 2.885], "RPBE": [2.964, 2.964, 2.913]}, "volume_per_atom_Å3": {"PBEsol": 10.63, "r²SCAN": 10.77, "RPBE": 11.08}, "bulk_modulus_GPa": {"PBEsol": 359, "r²SCAN": 356, "RPBE": 319}, "elastic_constants_in_PBEsol_GPa": {"C11": 666, "C12": 216, "C13": 156, "C33": 852, "C44": 254, "C66": 225}}, "lowest_form": {"structure_in_PBEsol": {"point_group_within_0.04_Å": "m", "in_words": "One Ag has 6 N at 2.33 to 2.40 Å, and lies on a site of Ta, which in the perfect crystal has 6 neighbours at a mean 2.22 Å. A site of Ta, which in the perfect crystal has 6 neighbours at a mean 2.22 Å, is empty, with 6 N at 2.31 to 2.33 Å from its middle.", "nearest_atoms_Å": ["Ag -1.45 0.00 0.00", "N 1.43 1.79 -1.47", "N 0.02 -0.94 -1.54", "N 1.43 1.79 1.47", "N 0.02 -0.94 1.54", "N 3.01 -0.91 -1.47", "N 3.01 -0.91 1.47", "N -1.46 1.83 -1.50", "N -1.46 1.83 1.50", "N -3.07 -0.93 -1.51", "N -3.07 -0.93 1.51"]}, "Bader_charges_and_volumes_in_PBEsol": "Ag +0.28 e and 14.2 Å³; the perfect host's N -1.57 e and 9.6 Å³; the perfect host's Ta +1.57 e and 11.6 Å³", "elastic_dipole_eV": {"PBEsol": [4.1, 3.8, -20.9, 0.0, 0.0, -0.1], "r²SCAN": [4.7, 5.5, -21.5, 0.0, 0.0, -0.1], "RPBE": [5.7, 6.4, -18.8, 0.0, 0.0, 0.0]}, "relaxation_volume_Å3": {"PBEsol": -1.5, "r²SCAN": -1.2, "RPBE": -0.6}}, "saddle": {"structure_in_PBEsol": {"point_group_within_0.04_Å": "m", "in_words": "One Ag has 2 N at 2.16 Å, and lies 0.39 Å from a site of Ta, which in the perfect crystal has 6 neighbours at a mean 2.22 Å. One Ta lies between the sites, with 2 N at 2.02 Å. A site of Ta, which in the perfect crystal has 6 neighbours at a mean 2.22 Å, is empty, with 6 N at 2.18 to 2.34 Å from its middle. A site of Ta, which in the perfect crystal has 6 neighbours at a mean 2.22 Å, is empty, with 6 N at 2.20 to 2.33 Å from its middle.", "nearest_atoms_Å": ["Ag -1.84 -0.98 0.00", "Ta 0.43 0.05 0.00", "N 1.49 0.90 -1.49", "N 1.49 0.90 1.49", "N -3.14 -1.76 -1.54", "N -3.14 -1.76 1.54", "N 0.06 -1.64 -1.48", "N 0.06 -1.64 1.48", "N -1.46 0.92 -1.47", "N -1.46 0.92 1.47", "N -0.04 3.52 -1.48", "N -0.04 3.52 1.48", "N 2.99 -1.71 -1.50", "N 2.99 -1.71 1.50"]}, "change_in_the_cell's_moment_μB": {"PBEsol": 0.0, "r²SCAN": 0.9, "RPBE": 0.0}, "guest's_moment_μB": {"PBEsol": 0.0, "r²SCAN": 0.0, "RPBE": 0.0}, "Bader_charges_and_volumes_in_PBEsol": "Ag +0.15 e and 12.9 Å³; Ta +2.16 e and 12.2 Å³", "elastic_dipole_eV": {"PBEsol": [11.2, 2.5, -23.4, 0.0, 0.0, 6.5], "r²SCAN": [12.1, 3.9, -22.7, 0.0, 0.0, 5.9], "RPBE": [12.6, 4.6, -21.6, 0.0, 0.0, 6.1]}, "relaxation_volume_Å3": {"PBEsol": -0.9, "r²SCAN": -0.5, "RPBE": -0.1}}, "hop": {"largest_moves_between_its_ends": "Ta by (1.5, -2.5, 0.0) Å", "barrier_eV": {"PBEsol": 2.91, "r²SCAN": 3.1, "RPBE": 2.96}, "migration_dipole_eV": {"PBEsol": [7.2, -1.5, -2.5, 0.0, 0.0, 6.5], "r²SCAN": [7.0, -1.2, -1.2, 0.0, 0.0, 5.9], "RPBE": [6.5, -1.5, -2.8, 0.0, 0.0, 6.1]}, "migration_volume_Å3": {"PBEsol": 0.6, "r²SCAN": 0.8, "RPBE": 0.5}, "slopes_of_the_barrier": {"meV_per_%_of_biaxial_strain": {"(0 0 1)": {"PBEsol": -66, "r²SCAN": -62, "RPBE": -60}}, "meV_per_%_of_strain_under_uniaxial_stress": {"[1 0 0]": {"PBEsol": -80, "r²SCAN": -75, "RPBE": -73}, "[1 1 0]": {"PBEsol": -69, "r²SCAN": -61, "RPBE": -64}, "[0 1 0]": {"PBEsol": 78, "r²SCAN": 70, "RPBE": 73}}}, "classical_rates_with_an_assumed_prefactor_of_1e13_per_s": {"at_400_°C": {"log10_of_hops_per_s": {"PBEsol": -8.8, "r²SCAN": -10.2, "RPBE": -9.2}, "factor_at_1_GPa_of_pressure": {"PBEsol": 0.94, "r²SCAN": 0.92, "RPBE": 0.95}, "range_of_the_methods_in_decades": 1.4}}}, "agreement_of_the_methods": "Each of the defect's volumes and slopes has 3 methods. Of the 7 that aren't close to zero, they agree on every sign, and their range is a median 11% of the largest size.", "series_in_PBEsol": {"hydrostatic_pressure": {"volume_change_%": [-1.5, 0.0, 1.5], "pressure_GPa": [5.57, 0.0, -5.19], "lowest_form": {"mean_distance_from_Ag_to_its_6_nearest_N_Å": [2.351, 2.367, 2.383], "mean_distance_from_an_empty_site_of_Ta_to_its_neighbours_Å": [2.297, 2.316, 2.335]}, "saddle": {"mean_distance_from_Ag_to_its_2_nearest_N_Å": [2.155, 2.163, 2.172], "mean_distance_from_an_empty_site_of_Ta_to_its_neighbours_less_any_that_has_left_its_site_Å": [2.253, 2.267, 2.28]}, "barrier_eV": [2.935, 2.914, 2.896]}, "biaxial_strain_on_(0 0 1)": {"strain_%": [-2.0, -1.0, 0.0, 1.0, 2.0], "stress_GPa": [-17.87, -8.59, 0.0, 7.93, 15.24], "volume_change_per_unit_strain": 1.63, "lowest_form": {"mean_distance_from_Ag_to_its_6_nearest_N_Å": [2.337, 2.352, 2.367, 2.383, 2.399], "mean_distance_from_an_empty_site_of_Ta_to_its_neighbours_Å": [2.282, 2.299, 2.316, 2.333, 2.351]}, "saddle": {"mean_distance_from_Ag_to_its_2_nearest_N_Å": [2.149, 2.156, 2.163, 2.17, 2.177], "mean_distance_from_an_empty_site_of_Ta_to_its_neighbours_less_any_that_has_left_its_site_Å": [2.245, 2.256, 2.267, 2.278, 2.289]}, "barrier_eV": [3.028, 2.976, 2.914, 2.843, 2.762]}, "uniaxial_stress_along_[1 0 0]_unless_another_is_named": {"strain_%": [-1.0, 0.0, 1.0], "stress_GPa": [-6.01, 0.0, 5.63], "volume_change_per_unit_strain": 0.58, "lowest_form": {"direction": ["[1 1 0]", null, "[1 0 0]"], "mean_distance_from_Ag_to_its_6_nearest_N_Å": [2.361, 2.367, 2.371], "mean_distance_from_an_empty_site_of_Ta_to_its_neighbours_Å": [2.31, 2.316, 2.32]}, "saddle": {"direction": ["[0 1 0]", null, "[1 0 0]"], "mean_distance_from_Ag_to_its_2_nearest_N_Å": [2.167, 2.163, 2.167], "mean_distance_from_an_empty_site_of_Ta_to_its_neighbours_less_any_that_has_left_its_site_Å": [2.263, 2.267, 2.271]}, "barrier_eV": [2.835, 2.914, 2.836]}}, "run_times": ["PBEsol relaxation and search for lower states of the perfect supercell, in the DFT code (96 atoms): 102 s on 32 vCPUs (AMD EPYC).", "PBEsol relaxation and search for lower states, in the DFT code (95 atoms): 863 s on 32 vCPUs (AMD EPYC).", "PBEsol relaxations and searches for lower states under strain of the perfect supercell, in the DFT code, 5 runs (96 atoms): 244 to 981 s each on 32 vCPUs (AMD EPYC, Intel Xeon).", "PBEsol relaxations and searches for lower states under strain, in the DFT code, 3 runs (95 atoms): 1,891 to 6,106 s each on 32 vCPUs (AMD EPYC).", "PBEsol saddle search, in the DFT code (95 atoms): 482 s on 32 vCPUs (Intel Xeon).", "PBEsol saddle search and search for lower states, in the DFT code (95 atoms): 1,222 s on 32 vCPUs (Intel Xeon).", "PBEsol saddle searches and searches for lower states under strain, in the DFT code, 3 runs (95 atoms): 2,281 to 4,170 s each on 32 vCPUs (AMD EPYC).", "r²SCAN relaxation and search for lower states of the perfect supercell, in the DFT code (96 atoms): 177 s on 32 vCPUs (AMD EPYC).", "r²SCAN relaxation and search for lower states, in the DFT code (95 atoms): 5,780 s on 32 vCPUs (Intel Xeon).", "r²SCAN saddle search and search for lower states, in the DFT code (95 atoms): 11,378 s on 32 vCPUs (Intel Xeon).", "RPBE relaxation and search for lower states of the perfect supercell, in the DFT code (96 atoms): 99 s on 32 vCPUs (AMD EPYC).", "RPBE relaxation and search for lower states, in the DFT code (95 atoms): 1,460 s on 32 vCPUs (Intel Xeon).", "RPBE saddle search and search for lower states, in the DFT code (95 atoms): 1,277 s on 32 vCPUs (AMD EPYC)."]}